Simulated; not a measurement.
{"material": "amorphous Ti₇₁Ta₁₆Zr₁₃ oxide", "nominal_atomic_percent": {"O": 67.53, "Ta": 5.19, "Ti": 23.05, "Zr": 4.22}, "how_its_cells_were_made": "The learned potential PET-MAD-S 1.6 cooled 6 melts of about 101 atoms (starting temperature 3000 to 3400 K) at 65 to 75 K/ps, with its pressure corrected to DFT's, to 45% of their starting temperature, and then to 300 K in a few ps. VASP, in r²SCAN+rVV10 without spin, then relaxed each glass's atoms and volume at 0 K. Springs kept the hot anions from pairing. So fast a quench leaves more disorder than a real glass has, and the composition may really crystallise or unmix.", "cell": "Number 1 of 6. One cell's values scatter about the glass's.", "atoms_in_the_cell": {"O": 69, "Ta": 6, "Ti": 23, "Zr": 4}, "structure": {"method": "A learned potential's quench, last relaxed in r²SCAN+rVV10 by our DFT code.", "cubic_cell_side_angstrom": 10.708, "positions_angstrom": {"O": [[2.93, 8.73, 1.65], [6.11, 2.51, 10.53], [8.61, 6.07, 5.96], [2.81, 7.67, 9.68], [0.08, 1.34, 7.68], [2.3, 5.55, 8.05], [5.55, 6.5, 6.12], [5.94, 5.19, 10.66], [6.16, 7.59, 1.47], [5.75, 2.25, 8.08], [2.6, 3.69, 1.01], [10.14, 4.75, 8.17], [6.0, 9.43, 3.35], [1.92, 5.27, 3.19], [7.17, 7.15, 4.01], [8.94, 4.03, 4.33], [0.07, 7.74, 9.69], [3.69, 3.28, 4.93], [8.39, 7.44, 8.28], [4.63, 0.69, 2.16], [0.52, 10.51, 3.95], [6.98, 4.97, 8.19], [5.58, 7.35, 8.72], [1.96, 0.74, 1.73], [9.68, 10.59, 9.91], [1.58, 8.04, 3.98], [3.72, 1.31, 10.42], [0.95, 2.94, 3.22], [6.51, 3.48, 5.36], [8.63, 5.44, 10.34], [0.83, 5.03, 10.21], [6.78, 0.25, 0.79], [3.92, 6.06, 1.71], [9.48, 8.78, 5.04], [4.67, 9.63, 10.47], [9.99, 6.69, 3.26], [8.53, 9.23, 2.49], [8.01, 8.25, 0.05], [2.83, 2.26, 8.05], [7.7, 0.62, 6.26], [1.33, 6.73, 1.39], [7.19, 10.54, 8.6], [0.52, 4.33, 5.75], [10.13, 1.22, 1.68], [6.56, 1.38, 3.66], [2.04, 10.1, 6.79], [8.83, 2.56, 9.44], [3.15, 10.65, 4.15], [1.67, 1.97, 5.32], [4.77, 10.19, 8.04], [3.46, 7.89, 7.09], [7.74, 5.49, 2.1], [9.5, 9.58, 7.68], [10.22, 4.01, 1.33], [1.92, 10.12, 10.33], [8.79, 2.8, 6.7], [7.0, 8.59, 6.39], [9.26, 1.54, 4.15], [4.88, 9.48, 5.51], [4.07, 7.57, 4.09], [2.8, 5.61, 5.45], [0.25, 7.19, 7.04], [3.99, 4.03, 9.8], [4.63, 4.4, 7.42], [0.2, 9.31, 1.27], [5.2, 1.05, 5.81], [8.01, 2.78, 1.96], [5.2, 3.46, 2.17], [0.89, 2.13, 10.21]], "Ta": [[1.51, 8.27, 0.25], [1.72, 1.2, 6.99], [5.01, 2.93, 6.21], [9.77, 4.08, 10.07], [8.48, 5.83, 3.79], [6.37, 2.01, 1.77]], "Ti": [[1.21, 4.77, 1.47], [9.76, 2.61, 2.72], [7.19, 6.39, 0.61], [0.36, 0.47, 0.33], [4.42, 4.55, 0.95], [9.38, 8.07, 6.63], [9.56, 4.44, 6.35], [6.23, 10.23, 6.82], [4.22, 8.52, 8.85], [3.68, 5.99, 6.87], [1.66, 1.02, 3.55], [3.41, 10.48, 1.02], [9.19, 8.76, 9.46], [1.95, 4.03, 4.64], [5.09, 0.16, 3.98], [6.85, 6.64, 7.53], [7.03, 9.21, 1.62], [7.89, 2.1, 5.1], [0.74, 6.17, 8.49], [5.81, 7.9, 4.85], [5.73, 3.88, 9.06], [2.81, 7.04, 2.85], [2.65, 2.66, 9.95]], "Zr": [[10.34, 8.78, 3.26], [2.82, 8.92, 5.36], [8.86, 1.02, 8.07], [5.66, 0.63, 9.68]]}}, "density": {"method": "The volume that VASP's r²SCAN+rVV10 gave after the learned potential's quench.", "known_error": "It was 4% from the measured density (root mean square) in 45 oxide glasses and dense films.", "g_per_cm3": 4.94}, "thermal_conductivity": {"method": "Calculated by the harmonic theory of Allen and Feldman, in r²SCAN+rVV10 without spin, by our plane-wave PAW DFT code. That relaxed the cell's atoms again at its volume, to 0.003 eV/Å, and found its force constants by perturbation theory, at 500 eV and Γ. They were interpolated to 4×4×4 wavevectors, with the long-ranged forces of the Born charges. A mode's diffusivity sums its couplings to the others by the heat flux, and we gave that sum's delta function a Gaussian's standard deviation of 1.2 meV, which is four spacings of the lower half of the modes. The modes have Bose–Einstein statistics, and the structure is frozen at every temperature. Anharmonicity, the long free paths of sound waves, any electrons' heat and a film's interfaces are left out.", "known_error": "It usually reads low, and it failed its check on films. For about 55 bulk oxide glasses at room temperature, it gave a median 0.8 of the measured value, and 0.65 to 1.1 for eight in ten. About a quarter of those were measured as diffusivities, which we multiplied by our own heat capacities. For 19 oxide and nitride films the median was 0.8 too, but that range was 0.5 to 1.6, and it predicted the changes between one laboratory's films no better than assuming none. In–Zn and In–Ga–Zn oxides read 0.45 to 0.75, and no oxide of Hf or Zr could be checked. Other temperatures are nearly unchecked, and the cold values can be much lower still, as Si₃N₄'s was at 100 K.", "at_300_k_w_per_m_k": 0.985, "along_x_y_and_z_at_300_k_w_per_m_k": [1.0, 0.952, 0.999], "by_temperature_w_per_m_k": {"100 K": 0.448, "150 K": 0.649, "200 K": 0.798, "250 K": 0.906, "300 K": 0.985, "400 K": 1.09, "500 K": 1.14, "600 K": 1.18}}, "dielectric_response": {"method": "Perturbation theory in r²SCAN+rVV10 by our DFT code, on a shifted 2×2×2 mesh, with the ions' part from the harmonic modes at Γ. One soft mode can dominate that part in a cell.", "known_error": "These weren't themselves checked against measurements. In 356 oxide cells both constants were a median 2% above those of a method in VASP, whose static constant erred by about 25% against measured oxides. That one was 1.6 to 1.8 times too high for five of nine films with much La or Zr, and only 0.4 to 0.6 of the four highest measured constants, those of Nb₂O₅, SrTa₂O₆, LaLuO₃ and a bismuth borate.", "electronic_dielectric_constant": 5.17, "static_dielectric_constant": 26.8, "mean_born_charges_e": {"O": -2.63, "Ta": 5.91, "Ti": 5.34, "Zr": 5.79}}, "run_times": ["r²SCAN+rVV10 relaxation, perturbation theory with a field and Allen–Feldman sums in our DFT code (102 atoms): 622 s on 16 vCPUs (AMD EPYC)."]}